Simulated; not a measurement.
{"formula": "Fe6GaSi", "space_group": "P4/mmm", "property": "magnetic moments under pressure", "method": {"name": "r²SCAN, from cells of slightly less and more volume with the shape and atoms relaxed, at 0 K", "program": "dft", "known_error": "In our tests of r²SCAN on three strongly magnetic metals, the net moment's fall with pressure was within 12% of the measured one in two of them, but three times too small in YFe₂, and in 29 crystals whose d ln m/d ln V was 1 or more, another meta-GGA found no magnetic order in half, and typically differed by a factor of two in the rest."}, "notes": ["The remaining notes are on the crystal's structure and ground state.", "r²SCAN puts the magnetic metals Cr, Fe and Co too low in energy beside many of their compounds, so one that has been made can seem unstable, most of all where that element is among its competing phases.", "r²SCAN can give a metal moments that are too large, or that the real one lacks, and can choose the wrong order."], "caution": "Some of these results are doubtful; see the notes after them.", "structure": {"cell": {"a": 4.197, "c": 5.332}, "sites": [["Fe", "1a", 0, 0, 0], ["Fe", "1d", 0.5, 0.5, 0.5], ["Fe", "4i", 0, 0.5, 0.2402], ["Ga", "1b", 0, 0, 0.5], ["Si", "1c", 0.5, 0.5, 0]], "relaxed_in": "r²SCAN", "starting_structure": "a calculated one from the Open Quantum Materials Database"}, "values": {"log_moment_slope_with_log_volume": 0.7, "hydrostatic_bulk_modulus_GPa": 170}, "ground_state": {"method": "r²SCAN", "program": "dft", "energy_above_hull_meV_per_atom": 35, "magnetic_order": "ferromagnetic"}, "notes_on_the_results": {"notes": ["With 2% less and more volume (steps of 0.02 in ln V), and the shape and atoms relaxed, in the same magnetic order, the pressure changes by +3.57 and −3.25 GPa, which is a bulk modulus of 170 GPa. Each 1% of volume changes a by 0.40% and c by 0.19%.", "The integral of the spin density's size, which is 2.04 μB per atom, changes by −1.40% when squeezed and by +1.41% when stretched, so d ln m/d ln V is 0.70. The net moment changes by −0.178 and +0.185 μB per formula unit.", "In this method a strain lowers the structure's energy, so it is mechanically unstable, and these results are for it with its symmetry kept.", "The remaining notes are on the crystal's structure and ground state.", "Another structure of this formula, one built by analogy with a form of Ni₆GaSi, in space group P4/mmm too but with its atoms arranged differently, lies 33 meV per atom below the crystal."]}, "run_times": {"this_property": ["r²SCAN relaxation in a fixed cell, 7 runs (8 atoms, 972 k-points, spin-polarised): from 12 s (1 step) to 27 s (3 steps) on 16 vCPUs, summing to 2.1 min."]}}